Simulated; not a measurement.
{"fragment": "SiH2CH3", "formula": "SiCH5", "covered_by": "PF3*, 7 in the cell, or 4.4 a nm²", "face": "PtSi(011)", "about": "Part of a network of reactions for the thermal atomic layer deposition of PtSi on itself. The slab was cut from the crystal at rev-vdW-DF2's lattice (a = 5.657, b = 3.626, c = 5.967 Å), and is 8.2 Å thick, with its lowest 50% of atoms held and Si outermost. In rev-vdW-DF2 it had the lowest surface energy of 37 endings of 9 low-index faces that aren't polar, each in its smallest cell, at chemical potentials midway between those of the film's equilibria with its two neighbouring solids. In rev-vdW-DF2's tests of this slab with Cl, CO and an adatom, a finer k-mesh than the energies' moved an energy of adsorption by up to 0.02 eV (1.4%), and more held layers by 0.11 eV (9.7%), where the percentages are of those energies' mean size.", "method": "Plane-wave PAW DFT in our DFT code. rev-vdW-DF2 made the structures and vibrations, from starts that learned potentials proposed, and r²SCAN+rVV10, optB88-vdW and RPBE are single points on those structures. optB88-vdW is close kin to rev-vdW-DF2, so their agreement shows little. RPBE has no dispersion, so it binds large fragments too weakly, to the slab and to each other. A star marks what is adsorbed. Energies are electronic, with no zero-point energy unless they say so. PET-MAD ran with D3 dispersion. The slab is Pt48Si48, with its lowest 48 atoms held, in a cell of 1.58 nm² by 25 Å, with a dipole correction. Its k-mesh is 2×2 shifted for structures and 2×2 shifted for energies, which are extrapolated from a Gaussian smearing of 0.2 eV. Each energy had a search for lower electronic states. rev-vdW-DF2's also tested for a magnet, and the other methods have spin only where it found one. In a bond or a structure the slab's atoms are marked (s) and the layer's (l), and z is from the slab's highest atom under the layer alone. Atoms count as bonded within 1.22 times the sum of their covalent radii plus 0.1 Å, and hollows of different stacking aren't told apart. Wavenumbers are with the slab held still, so by the reduced mass the stretch of a bond to one of its atoms is too low, by up to about half where that atom is much the lighter. The layer is held still too, so the stretch of a heavy atom's bond to one of its light atoms can be several times too low. The layer's copies are spectators, and whatever the equation names is added to them. Every structure has that same count, which stay whole on the slab but are arranged anew, and its energy is taken against the layer alone, as its own search arranged it, which needn't be the lowest way. What is added can squeeze the spectators into the rest of a small cell, which can cost more than on a wide face at this coverage. Only a metal atom that is added, bare or in a complex, may bond to spectators, and not if one of its ligands is their like. Any other bond to one counts as another species, and so as another step. Whether such a layer would form, or last at a process's temperature, isn't tested here.", "the_layer_alone_in_rev-vdW-DF2": {"copies_by_their_bonds": {"P to 1 Pt": 3, "P to 1 Si": 2, "P to 2 Si": 2}}, "known_errors": ["Against 9 binding energies of H, O and small molecules on Ru, Rh and Ir, derived from measurements, the mean absolute error was 0.33 eV (29% of the mean size) in rev-vdW-DF2, 0.49 (43%) in r²SCAN+rVV10, 0.33 (29%) in optB88-vdW and 0.29 (25%) in RPBE. In rev-vdW-DF2, all of them were too strong. RPBE's error is mostly that of NH₃ and two alkanes, which it binds too weakly or not at all. In rev-vdW-DF2, 7 differences between them of over 0.2 eV (0.61 on average) were 25% off, and 100% had the right sign. So rev-vdW-DF2 missed our pass mark (0.2 eV and 25%, with differences under 50% off and 85% right in sign). Trends between faces are barely tested. No measured case had a halogen, a precursor or a large ligand, or was on Mo or a compound.", "That check is of clean faces. Among spectators only two values were checked, water's binding among O on Ru and CO's barrier to burning among O on Rh (with 0.44 of a layer, against the measured 0.5), and the mean absolute error was 0.18 eV (20% of the mean size) in rev-vdW-DF2, 0.33 (37%) in r²SCAN+rVV10, 0.18 (21%) in optB88-vdW and 0.27 (30%) in RPBE. These are too few for a pass.", "A lower arrangement may exist. A fragment that is no step's reactant has seldom had such a start.", "Of 161 random states and tops on covered faces, a search twice as long from another seed found one lower by over 0.1 eV for 29 (18%), by 1.12 eV at most, and only a higher one for 25. It found one for 1 of the 2 that had none.", "In 14 random cases with no spin in the narrower cells, VASP's r²SCAN+rVV10 gave the saddles' heights over their two ends within 0.008 eV of this program's on average (1.0% of their mean size), and 0.04 eV at worst."], "search": "The learned potential PET-MAD relaxed 64 starts, and then 32 changes to the lowest. Some were set aside, as a spectator rose out of contact with the slab (20 starts); a spectator broke up (8 starts). Another learned potential relaxed the lowest again. DFT relaxed 4 of the proposed structures.", "reaction": "CH4(g) + SiH4(g) → SiH2CH3* + 1.5 H2(g)", "its_energy_eV": {"covered": {"r²SCAN+rVV10": -0.1, "optB88-vdW": 0.04, "RPBE": 1.37, "signs": "differ"}, "clean": {"rev-vdW-DF2": -0.77, "r²SCAN+rVV10": -0.92, "optB88-vdW": -0.8, "RPBE": -0.23}}, "rise_from_the_clean_face_eV": {"r²SCAN+rVV10": 0.82, "optB88-vdW": 0.84, "RPBE": 1.6, "signs": "agree"}, "in_rev-vdW-DF2": {"bonded": "Si to 1 Si", "bonded_on_the_clean_face": "Si to 1 Si", "bonds_to_the_slab_Å": {"Si5–Si(s)": [2.39]}, "own_bonds_Å": {"C1–H2": 1.1, "C1–H3": 1.1, "C1–H4": 1.1, "C1–Si5": 1.88, "Si5–H6": 1.5, "Si5–H7": 1.49}, "bader_charge_e": 0.24, "bader_charges_e": {"C1": -0.71, "H2": 0.03, "H3": 0.03, "H4": 0.02, "Si5": 2.14, "H6": -0.64, "H7": -0.63}, "work_function_eV": {"the_layer_alone": 5.33, "with_it": 4.83}, "wavenumbers_cm-1": "84 116 150 184 245 273 447 617 661 694 834 863 892 1235 1408 1412 2126 2161 2952 3027 3058", "to_the_nearest_spectators_Å": ["H7–F(l) 2.70", "H6–P(l) 3.03", "Si5–F(l) 3.22"], "structure_Å": "C1 0.00 0.00 3.47; H2 0.89 -0.13 4.10; H3 -0.45 -0.99 3.33; H4 -0.71 0.66 3.99; Si5 0.61 0.75 1.86; H6 1.76 -0.05 1.34; H7 1.09 2.14 2.10; Si(s) -0.66 0.98 -0.15; F(l) 2.77 4.26 2.19; P(l) 2.68 -2.88 1.84; F(l) -2.58 0.74 2.27"}, "run_times": ["a search for a fragment's layers with the learned potential PET-MAD (144 atoms): 4,446 s on 16 vCPUs (AMD EPYC).", "anneals by molecular dynamics, and relaxations with a learned potential, and not DFT (124 atoms): 162 s on one shared H100.", "relaxations with a learned potential, and not DFT, 2 runs (124 to 131 atoms): 2 to 3 s each on one shared H100.", "rev-vdW-DF2 relaxation of a slab in our DFT code, 9 runs (124 to 131 atoms): 294 to 927 s each on 16 vCPUs (AMD EPYC, Intel Xeon).", "rev-vdW-DF2 single point on a slab in our DFT code, with a search for lower electronic states, 5 runs (124 to 131 atoms): 75 to 570 s each on 16 vCPUs (AMD EPYC, Intel Xeon).", "a search for a fragment's poses with the learned potential PET-MAD (103 atoms): 236 s on 16 vCPUs (Intel Xeon).", "a search for a fragment's poses among spectators with the learned potential PET-MAD (131 atoms): 993 s on 16 vCPUs (AMD EPYC).", "r²SCAN+rVV10 single point on a slab in our DFT code, with a search for lower electronic states, 3 runs (124 to 131 atoms): 215 to 428 s each on 16 vCPUs (AMD EPYC, Intel Xeon).", "optB88-vdW single point on a slab in our DFT code, with a search for lower electronic states, 3 runs (124 to 131 atoms): 51 to 201 s each on 16 vCPUs (AMD EPYC, Intel Xeon).", "RPBE single point on a slab in our DFT code, with a search for lower electronic states, 3 runs (124 to 131 atoms): 47 to 60 s each on 16 vCPUs (AMD EPYC).", "rev-vdW-DF2 force constants of an adsorbate by finite differences in our DFT code, 2 runs (131 atoms): 433 to 908 s each on 16 vCPUs (AMD EPYC, Intel Xeon)."]}